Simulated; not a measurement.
{"formula": "HgOsCl5", "space_group": "P-1", "property": "magnetic ground state among collinear orders", "method": {"name": "r²SCAN+rVV10", "program": "dft", "known_error": "On oxides and halides that come out as metals without a U in our tests, it told rightly whether a magnet has a net moment or is an antiferromagnet in 25 of 44, and gave moments to 32 of 38 that have no magnetic order. Its competing phases and elements may have used any of our builds. Put on one zero, their energies agreed within 0.13 meV per atom in nine of ten, but about one magnetic run in fifty ended in another state."}, "notes": ["The moments are spins alone, and a site's is that within a sphere whose radius is about 0.4 of its atom's shortest bond.", "A label such as Os1 counts that element's sites, in the structure's order.", "The values with spin–orbit coupling rest on a further run, with no atom moved and the spins started along c. All the others leave it out.", "Without a U, r²SCAN+rVV10 can turn an insulating oxide or halide with moments into a metal.", "r²SCAN+rVV10 can give a metal moments that are too large, or that the real one lacks, and can choose the wrong order."], "caution": "Some of these results are doubtful; see the notes after them.", "structure": {"cell": {"a": 5.653, "b": 6.575, "c": 10.89, "alpha": 76.86, "beta": 66.72, "gamma": 74.41}, "sites": [["Hg", "2i", 0.151, 0.6867, 0.5591], ["Os", "1a", 0, 0, 0], ["Os", "1d", 0.5, 0, 0], ["Cl", "2i", 0.141, 0.1613, 0.5531], ["Cl", "2i", 0.1117, 0.2549, 0.0794], ["Cl", "2i", 0.2489, 0.7337, 0.1102], ["Cl", "2i", 0.3979, -0.0124, 0.8119], ["Cl", "2i", 0.4177, 0.5106, 0.681]], "relaxed_in": "r²SCAN+rVV10", "starting_structure": "a calculated one from the Alexandria database"}, "values": {"magnetic_order": "ferromagnetic", "kind_of_order_is_decided_in_this_method": true, "net_moment_μB_per_formula_unit": 0.3, "magnetisation_T": 0.02, "site_moments_μB": {"Os1": 0.15, "Os2": 0.16, "Cl3": 0.04}, "spin_polarisation_at_fermi_level_percent": -66, "with_spin_orbit": {"sizes_of_spin_moments_μB": {"Os": 0.13}, "net_spin_moment_μB_per_formula_unit": 0.24}, "without_it_on_the_same_k_points": {"sizes_of_spin_moments_μB": {"Os": 0.21}, "net_spin_moment_μB_per_formula_unit": 0.39}, "list_of_orders": [{"order": "parallel spins (0.1 μB on Os)", "energy_meV_per_magnetic_atom": 0}, {"order": "no moments", "energy_meV_per_magnetic_atom": 0.2}]}, "ground_state": {"method": "r²SCAN+rVV10", "program": "dft", "energy_above_hull_meV_per_atom": 72}, "notes_on_the_results": {"notes": ["By their coarse meshes of k-points, the list's energies can be several meV off.", "The polarisation is averaged over about 0.1 eV, and is negative since it favours the minority spin.", "The crystal's relaxation moved far from the starting structure.", "This is the lowest state found from 11 collinear starts. The list's distances and energies, per Os, are from rougher runs with fewer k-points, on the structure relaxed from parallel spins. With the two compared states relaxed and with the full k-points, the best other state lies 7.9 meV per Os higher.", "Spin–orbit coupling takes the ground state's density of states at the Fermi level from 0.24 to 0.33 per eV per atom."]}}